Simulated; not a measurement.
{"subject": "A step of wet etching: the Si–O bond of Si(OH)₃–OAs(OH)₂, attacked in water by HF, with 3 further water molecules", "context": "The cluster is a free molecule that stands for one site of arsenic-doped oxide, with no lattice to hold it. The etchant is met in dilute HF. Clusters and etchants are crossed systematically, so this needn't be a workable etch, and one step's rate isn't a film's etch rate.", "cluster_smiles": "O[As](O)[O:2][Si:1](O)(O)O", "etchant_smiles": "[FH:3]", "numbered_atoms": "1 is the centre, 2 leaves it, and 3 or an atom like it attacks. Protons on N, O, S and halogens are free to move, so the names are of the starting forms.", "total_charge": 0, "method": {"search": "A learned potential (OrbMol-v2), with a correction for the solvent that we fitted to DFT, searched at random for the complexes, intermediates and saddles, with protons passing directly or by way of the other molecules. It kept only paths on which the named etchant breaks the named bond, though a water may bind the centre too, and which leave the cluster's other bonds whole. So an attack by another of the molecules, on another bond or on a capping group may be faster. Most of that search ran on a quicker network that we taught to copy the potential, which then refined the lowest. All structures are closed shells, so no path by way of radicals, or of the solid's own electrons and holes, was searched.", "structures_and_vibrations": "B3LYP-D4 in PySCF, in a C-PCM continuum of water with SMD's radii (but at least 2 Å for metals), then converged the lowest candidates, followed each saddle downhill to both its ends by relaxations in short steps, and gave the vibrations, by differences of its forces. Its basis is def2-SVP on H to F, and def2-TZVP on heavier atoms without the main groups' f functions, with diffuse functions on N, chalcogens and halogens. Every structure, vibration and energy here is from DFT or beyond. ", "energies": "Final energies are single points by PySCF, in the def2-TZVPD basis with density fitting, in SMD's continuum of water at 25 °C, with SMD18's radii for Br and I and at least 2 Å for each metal. Elements past Kr have def2's scalar-relativistic core potentials, and there is no other relativity, no spin–orbit coupling and no counterpoise correction. The second continuum is C-PCM, with 1.2 times the van der Waals radii (1.32 Å for H, and at least 2.4 Å for metals) and no surface tensions. The values in a vacuum are on the same structures. There most ions with two or more negative charges don't bind their last electrons, which only the basis holds in. CCSD(T) is a composite estimate of its basis limit in a vacuum, with ωB97M-V's solvation energy added: Hartree–Fock in quadruple zeta, MP2's correlation extrapolated from triple and quadruple zeta (both by PySCF), and Psi4's DLPNO-CCSD(T) less its local MP2 in triple zeta, with its normal cut-offs, but for a tight one on pairs and looser ones on triples. The bases are jun-cc-pV(n+d)Z for H, B to F and Al to Cl, cc-pwCVnZ for the d block, and aug-cc-pwCVnZ less its highest diffuse shell for the heavier p block, with core potentials from Cu on. The d block's outer cores and the heavier p block's d shells are correlated, and other cores are frozen. On 14 small reactions of ours, the local approximation was 0.014 eV (0.6% of their mean size) from canonical CCSD(T) on average, and at most 0.04 eV (3%), and bound every complex a little too weakly.", "charges_and_bond_orders": "Charges, Wiberg's bond orders (both in intrinsic atomic orbitals) and frontier levels are ωB97M-V's in SMD. Atoms are numbered by their lines in that point's own structure, and angles are in degrees.", "free_energies": "A free energy adds to each method's energy the zero-point and thermal terms of a rigid rotor and harmonic oscillator, with Grimme's free-rotor entropy for soft modes, at 1 mol/L. Each state is the lowest arrangement that was found for it, with no symmetry number or entropy of conformers, so values are for one bond. Changes of conformer and of hydrogen bonds, the moves of protons away from an intermediate's centre or within the reactants' and products' complexes, and a metal's uptake of water are all taken to be fast.", "barriers_and_rates": "The barrier is the largest rise in free energy along the path, from the separate reactants, their complex, or any intermediate that is reached before that rise's top. B3LYP-D4, with estimated thermal terms, judges which minima off the path are so reached. But where such a minimum seemed deep enough to raise the barrier, and its way in lay within about 30 kJ/mol of that top, ωB97M-V at 25 °C settles it for all methods. Every method's barrier is along the path that is lowest by ωB97M-V, which needn't be its own lowest. Rates are Eyring's, with no tunnelling or recrossing. The continuum is that of pure water at 25 °C at every temperature, which is a rough stand-in for a hot or concentrated bath, and its own entropy is counted in the energy. Bringing molecules together costs a gas's entropy here, so a barrier from the separate reactants probably grows too fast with temperature, by roughly 15 kJ/mol in 100 K, and these rates give no reliable activation energy."}, "known_errors": "These calculations missed their check against measurements, in every method. On 31 measured rates of molecules in water, ωB97M-V's barriers are 13 kJ/mol (17%) off on average, which is over a hundredfold in rate. It orders 49 of 53 clearly different pairs of molecules' rates rightly, but its differences are about as far off as the measured ones are large. Against 19 etch rates of Si, Ge and their compounds, each taken as one site's barrier, it's 27 kJ/mol (30%) off, and orders only 16 of 21 clear pairs rightly, so it doesn't predict selectivities. Its 22 activation energies are 30 kJ/mol (51%) too low on average. No molecule tested an oxidation, fluoride's attack on Si, or any bond of Si or Ge but Si–O, and nothing tested HfO₂, ZrO₂, a low-k film or any III–V compound but AlN. For Si–O bonds, ωB97M-V's barriers are 13 kJ/mol (19%) too high on average for four methylsiloxanes with H₃O⁺ and OH⁻, but 30 (30%) too low against six etch rates of silica. In our own tests, three new searches in place of the one, with an earlier and less thorough way of following them up, moved 102 barriers by 4 kJ/mol (6%) on average, 13 of them by over 10, and by at most 26. Converging and vibrating the structures again in a triple-zeta basis on every atom moved 21 smaller cases' barriers by 1.2 kJ/mol (1.4%) on average, and by at most 4. The forces leave out the grid's response. Adding it, on a finer grid, moved 34 structures' free energies by 0.3 kJ/mol on average (0.4% of a typical barrier), and by at most 3.", "separate_reactants": {"about": "The zero of every level is the cluster alone at 1 mol/L, and the etchant together with its waters at 1 mol/L, each in the continuum.", "cluster": {"centre": "Si5", "centre's_charge": 1.93, "centre's_neighbours": [{"atoms": "Si5–O4", "group": "O(As), which leaves", "length_ang": 1.64, "bond_order": 0.74, "charge": -0.97, "hydrogen_bonds_accepted": 0}, {"atoms": "Si5–O6", "group": "OH", "length_ang": 1.634, "bond_order": 0.75, "charge": -0.92, "hydrogen_bonds_accepted": 0, "angle_from_the_leaving_atom": 111}, {"atoms": "Si5–O7", "group": "OH", "length_ang": 1.636, "bond_order": 0.74, "charge": -0.92, "hydrogen_bonds_accepted": 0, "angle_from_the_leaving_atom": 112}, {"atoms": "Si5–O8", "group": "OH", "length_ang": 1.639, "bond_order": 0.75, "charge": -0.94, "hydrogen_bonds_accepted": 0, "angle_from_the_leaving_atom": 108}], "highest_filled_eV": -10.252, "lowest_empty_eV": 0.739}, "etchant_with_its_waters": {"molecules": "HF + 3 H₂O", "highest_filled_eV": -11.694}}, "mechanism": "associative: the centre takes a new group, and the bond breaks afterwards", "lowest_path_found": [{"point": "the reactants' complex", "molecules": "AsSiH₅O₆ + HF + 3 H₂O", "free_energy_at_25_C_kJ_per_mol": {"ωB97M-V": 18.9, "PBE0-D3(BJ)": 11.4, "r²SCAN-D4": 8.7, "LC-ωPBE-D3(BJ)": 18.7, "ωB97M-V in C-PCM": 17.6}, "energy_without_thermal_terms_by_ωB97M-V_kJ_per_mol": -44.1, "centre": "Si5", "centre's_charge": 1.92, "centre's_neighbours": [{"atoms": "Si5–O4", "group": "O(As), which leaves", "length_ang": 1.63, "bond_order": 0.75, "charge": -0.97, "hydrogen_bonds_accepted": 0}, {"atoms": "Si5–O6", "group": "OH", "length_ang": 1.641, "bond_order": 0.73, "charge": -0.91, "hydrogen_bonds_accepted": 1, "angle_from_the_leaving_atom": 111}, {"atoms": "Si5–O7", "group": "OH", "length_ang": 1.631, "bond_order": 0.77, "charge": -0.94, "hydrogen_bonds_accepted": 0, "angle_from_the_leaving_atom": 108}, {"atoms": "Si5–O8", "group": "OH", "length_ang": 1.637, "bond_order": 0.75, "charge": -0.92, "hydrogen_bonds_accepted": 0, "angle_from_the_leaving_atom": 114}]}, {"point": "saddle 1", "what": "Between the two ends of its descents, Si5–F9 forms.", "unstable_mode_per_cm": "170i", "that_mode_mostly_changes": ["Si5–F9"], "free_energy_at_25_C_kJ_per_mol": {"ωB97M-V": 48.5, "PBE0-D3(BJ)": 48.9, "r²SCAN-D4": 40.7, "LC-ωPBE-D3(BJ)": 50.4, "ωB97M-V in C-PCM": 49.0}, "energy_without_thermal_terms_by_ωB97M-V_kJ_per_mol": -11.6, "centre": "Si5", "centre's_charge": 1.89, "centre's_neighbours": [{"atoms": "Si5–O4", "group": "O(As), which leaves", "length_ang": 1.655, "bond_order": 0.69, "charge": -0.96, "hydrogen_bonds_accepted": 0}, {"atoms": "Si5–O6", "group": "OH", "length_ang": 1.655, "bond_order": 0.73, "charge": -0.92, "hydrogen_bonds_accepted": 0, "angle_from_the_leaving_atom": 118}, {"atoms": "Si5–O7", "group": "OH", "length_ang": 1.681, "bond_order": 0.66, "charge": -0.94, "hydrogen_bonds_accepted": 0, "angle_from_the_leaving_atom": 98}, {"atoms": "Si5–O8", "group": "OH", "length_ang": 1.653, "bond_order": 0.73, "charge": -0.92, "hydrogen_bonds_accepted": 0, "angle_from_the_leaving_atom": 116}, {"atoms": "Si5–F9", "group": "F", "length_ang": 2.174, "bond_order": 0.22, "charge": -0.65, "hydrogen_bonds_accepted": 1, "angle_from_the_leaving_atom": 82}]}, {"point": "intermediate 1", "what": "an adduct", "molecules": "AsSiH₅O₆F⁻ + H₃O⁺ + 2 H₂O", "free_energy_at_25_C_kJ_per_mol": {"ωB97M-V": 35.5, "PBE0-D3(BJ)": 33.5, "r²SCAN-D4": 23.9, "LC-ωPBE-D3(BJ)": 36.7, "ωB97M-V in C-PCM": 32.3}, "energy_without_thermal_terms_by_ωB97M-V_kJ_per_mol": -36.6, "centre": "Si5", "centre's_charge": 1.89, "centre's_neighbours": [{"atoms": "Si5–O4", "group": "O(As), which leaves", "length_ang": 1.678, "bond_order": 0.66, "charge": -0.95, "hydrogen_bonds_accepted": 0}, {"atoms": "Si5–O6", "group": "OH", "length_ang": 1.673, "bond_order": 0.71, "charge": -0.92, "hydrogen_bonds_accepted": 0, "angle_from_the_leaving_atom": 120}, {"atoms": "Si5–O7", "group": "OH", "length_ang": 1.792, "bond_order": 0.51, "charge": -0.86, "hydrogen_bonds_accepted": 1, "angle_from_the_leaving_atom": 87}, {"atoms": "Si5–O8", "group": "OH", "length_ang": 1.692, "bond_order": 0.67, "charge": -0.9, "hydrogen_bonds_accepted": 1, "angle_from_the_leaving_atom": 119}, {"atoms": "Si5–F9", "group": "F", "length_ang": 1.73, "bond_order": 0.48, "charge": -0.65, "hydrogen_bonds_accepted": 0, "angle_from_the_leaving_atom": 91}]}, {"point": "saddle 2", "what": "Between the two ends of its descents, Si5–O4 breaks and H23 moves from O12 to O4.", "unstable_mode_per_cm": "751i", "that_mode_mostly_changes": ["O4–H23", "O12–H23"], "free_energy_at_25_C_kJ_per_mol": {"ωB97M-V": 39.2, "PBE0-D3(BJ)": 38.7, "r²SCAN-D4": 29.0, "LC-ωPBE-D3(BJ)": 40.6, "ωB97M-V in C-PCM": 40.7}, "energy_without_thermal_terms_by_ωB97M-V_kJ_per_mol": -20.4, "centre": "Si5", "centre's_charge": 1.9, "centre's_neighbours": [{"atoms": "Si5–O4", "group": "O(As), which leaves", "length_ang": 1.913, "bond_order": 0.4, "charge": -0.85, "hydrogen_bonds_accepted": 1}, {"atoms": "Si5–O6", "group": "OH", "length_ang": 1.679, "bond_order": 0.68, "charge": -0.9, "hydrogen_bonds_accepted": 1, "angle_from_the_leaving_atom": 90}, {"atoms": "Si5–O7", "group": "OH", "length_ang": 1.665, "bond_order": 0.72, "charge": -0.92, "hydrogen_bonds_accepted": 0, "angle_from_the_leaving_atom": 88}, {"atoms": "Si5–O8", "group": "OH", "length_ang": 1.667, "bond_order": 0.7, "charge": -0.91, "hydrogen_bonds_accepted": 0, "angle_from_the_leaving_atom": 86}, {"atoms": "Si5–F9", "group": "F", "length_ang": 1.69, "bond_order": 0.51, "charge": -0.65, "hydrogen_bonds_accepted": 0, "angle_from_the_leaving_atom": 178}], "other_changing_bonds": [{"atoms": "O4–H23", "length_ang": 1.217, "bond_order": 0.42}, {"atoms": "O12–H23", "length_ang": 1.214, "bond_order": 0.41}]}, {"point": "the products' complex", "molecules": "SiH₃O₃F + AsH₃O₃ + 3 H₂O", "free_energy_at_25_C_kJ_per_mol": {"ωB97M-V": -2.2, "PBE0-D3(BJ)": -7.9, "r²SCAN-D4": -10.7, "LC-ωPBE-D3(BJ)": 1.8, "ωB97M-V in C-PCM": -2.1}, "energy_without_thermal_terms_by_ωB97M-V_kJ_per_mol": -69.3, "centre": "Si5", "centre's_charge": 1.99, "centre's_neighbours": [{"atoms": "Si5–O4", "group": "OH(As), which leaves", "length_ang": 3.548, "bond_order": 0, "charge": -0.82, "hydrogen_bonds_accepted": 1}, {"atoms": "Si5–O6", "group": "OH", "length_ang": 1.629, "bond_order": 0.75, "charge": -0.93, "hydrogen_bonds_accepted": 1}, {"atoms": "Si5–O7", "group": "OH", "length_ang": 1.619, "bond_order": 0.79, "charge": -0.94, "hydrogen_bonds_accepted": 0}, {"atoms": "Si5–O8", "group": "OH", "length_ang": 1.623, "bond_order": 0.78, "charge": -0.94, "hydrogen_bonds_accepted": 0}, {"atoms": "Si5–F9", "group": "F", "length_ang": 1.609, "bond_order": 0.62, "charge": -0.59, "hydrogen_bonds_accepted": 0}]}], "barrier": {"at_25_C_kJ_per_mol": {"ωB97M-V": 48.5, "PBE0-D3(BJ)": 48.9, "r²SCAN-D4": 40.7, "LC-ωPBE-D3(BJ)": 50.4, "ωB97M-V in C-PCM": 49.0}, "range_over_the_methods_kJ_per_mol": 9.7, "that_range_as_percent_of_ωB97M-V's_barrier": 20, "by_ωB97M-V_it_runs": "from the separate reactants to saddle 1", "its_parts_by_ωB97M-V_kJ_per_mol": {"energy_in_a_vacuum": -31.9, "the_continuum": 20.3, "zero_point_energy": 7.4, "thermal_enthalpy": -1.0, "minus_T_times_entropy": 53.8}, "the_same_rise_by_the_structures'_B3LYP-D4_kJ_per_mol": 46.0}, "rates": [{"celsius": 25, "barrier_by_ωB97M-V_kJ_per_mol": 48.5, "log10_of_the_rate_per_second_with_1_mol_per_L_of_etchant": {"ωB97M-V": 4.3, "PBE0-D3(BJ)": 4.2, "r²SCAN-D4": 5.7, "LC-ωPBE-D3(BJ)": 4.0, "ωB97M-V in C-PCM": 4.2}, "log10_of_the_dilute_rate_constant_from_the_separate_reactants_by_ωB97M-V_L_per_mol_s": 4.3}, {"celsius": 80, "barrier_by_ωB97M-V_kJ_per_mol": 59.0, "log10_of_the_rate_per_second_with_1_mol_per_L_of_etchant": {"ωB97M-V": 4.1, "PBE0-D3(BJ)": 4.1, "r²SCAN-D4": 5.3, "LC-ωPBE-D3(BJ)": 3.9, "ωB97M-V in C-PCM": 4.1}}], "net_reaction": {"about": "That bond's reaction with the neutral reagent, between separate molecules in the continuum with no explicit water, each at 1 mol/L but for water, which is pure. Against eight measured equilibria, ωB97M-V's net reactions are 28 kJ/mol (109%) too favourable for the four in which HF replaces a borate's OH, and 6 (47%) off on average for the rest. Against the NBS tables (Wagman et al., J. Phys. Chem. Ref. Data 11, Suppl. 2, 1982), ωB97M-V in SMD hydrates a lone HF 14 kJ/mol (43%) too weakly, and a water 4 kJ/mol (16%) too strongly, which by itself makes the side with HF too high.", "smiles": "F + O[As](O)O[Si](O)(O)O >> O[As](O)O + O[Si](O)(O)F", "free_energy_at_25_C_kJ_per_mol": {"ωB97M-V": -41.3, "PBE0-D3(BJ)": -40.8, "r²SCAN-D4": -45.8, "LC-ωPBE-D3(BJ)": -39.8, "CCSD(T)": -42.5, "ωB97M-V in C-PCM": -38.4}, "energy_without_thermal_terms_by_ωB97M-V_kJ_per_mol": -22.5}, "other_saddles_or_held_points": {"about": "These are the structures' own B3LYP-D4 energies, with no thermal terms, above the reactants' complex. None is on the paths above.", "list": [{"between": ["the products' complex", "an adduct"], "is_a_saddle": true, "energy_kJ_per_mol": 33.6, "changing_bonds_ang": ["O–Si 2.26"]}, {"between": ["intermediate 1", "an adduct"], "is_a_saddle": true, "energy_kJ_per_mol": 41.4, "changing_bonds_ang": ["O–H 1.26", "O–H 1.03", "O–H 1.16", "O–H 1.55"]}, {"between": ["intermediate 1", "an adduct"], "is_a_saddle": true, "energy_kJ_per_mol": 43.9, "changing_bonds_ang": ["O–H 1.54", "O–H 1.54", "O–H 1.03", "O–H 1.22", "O–H 1.20", "O–H 1.03"]}, {"between": ["the reactants' complex", "an adduct"], "is_a_saddle": true, "energy_kJ_per_mol": 68.9, "changing_bonds_ang": ["Si–F 2.42", "O–H 1.10", "O–H 1.35"]}]}, "starts_in_the_search": 9906, "series": ["Si(OH)₃ bound to a glass's dopant through O, in which what changes is the group that leaves", "Si(OH)₃–OAs(OH)₂ with each etchant"], "structures_ang": {"the separate cluster": ["O 0.049 -1.047 -2.097", "As 0.842 -1.771 -0.640", "O -0.822 -2.113 0.030", "O 1.119 -0.210 0.265", "Si 0.146 1.075 0.567", "O 0.611 1.853 1.927", "O 0.305 2.257 -0.554", "O -1.400 0.542 0.675", "H 0.718 -0.869 -2.780", "H -0.749 -2.707 0.797", "H 0.531 1.386 2.773", "H 0.147 2.025 -1.481", "H -1.497 -0.423 0.518"], "the reactants' complex": ["O 1.994 -0.217 0.875", "As 1.463 -1.733 0.043", "O 0.576 -2.257 1.546", "O -0.008 -1.084 -0.801", "Si -0.598 0.144 -1.697", "O -0.089 1.592 -1.119", "O -2.221 -0.012 -1.740", "O -0.032 0.170 -3.233", "F -3.294 -0.950 0.518", "O 2.741 1.649 -0.960", "O -0.053 1.425 1.589", "O -1.589 -0.729 2.151", "H 2.423 0.395 0.217", "H 0.454 -3.222 1.532", "H -0.152 1.707 -0.138", "H -2.667 -0.364 -0.933", "H -0.291 -0.543 -3.835", "H -2.521 -0.856 1.257", "H 3.156 1.331 -1.776", "H 1.793 1.768 -1.185", "H 0.165 2.136 2.210", "H 0.761 0.866 1.499", "H -0.859 -1.371 1.949", "H -1.152 0.154 2.032"], "saddle 1": ["O 2.375 -0.035 0.330", "As 1.680 -1.534 -0.464", "O 0.995 -2.283 1.057", "O 0.129 -0.715 -0.806", "Si -0.218 0.345 -2.029", "O -0.008 1.963 -1.747", "O 1.149 0.070 -2.968", "O -1.388 -0.127 -3.098", "F -1.978 0.705 -0.804", "O 0.880 1.677 1.815", "O -1.294 -1.676 2.375", "O -1.523 0.766 1.570", "H 3.329 -0.139 0.486", "H 1.454 -3.119 1.249", "H -0.734 2.360 -1.245", "H 1.290 0.668 -3.714", "H -2.282 -0.034 -2.736", "H -1.734 0.732 0.533", "H 0.972 2.554 1.411", "H 1.459 1.079 1.277", "H -0.483 -1.970 1.888", "H -2.011 -2.241 2.049", "H -1.475 -0.199 1.901", "H -0.582 1.153 1.671"], "intermediate 1": ["O -1.178 2.191 -1.531", "As -1.956 1.338 -0.108", "O -2.167 -0.289 -0.946", "O -0.340 0.952 0.519", "Si 0.102 0.206 1.956", "O 0.640 1.116 3.254", "O 1.745 0.049 1.258", "O -0.004 -1.478 2.070", "F -1.507 0.348 2.576", "O -0.304 -2.297 -0.618", "O 1.029 1.089 -2.670", "O 1.764 -0.811 -1.080", "H -1.856 2.628 -2.075", "H -3.112 -0.515 -0.983", "H 1.587 1.313 3.227", "H 2.351 -0.493 1.786", "H -0.817 -1.775 2.504", "H 0.196 1.488 -2.308", "H -1.028 -1.654 -0.808", "H -0.199 -2.224 0.357", "H 0.792 0.745 -3.545", "H 1.479 -0.063 -1.716", "H 1.807 -0.405 -0.093", "H 0.977 -1.460 -1.025"], "saddle 2": ["O 1.828 0.729 2.035", "As 0.936 -0.855 1.860", "O -0.756 -0.157 1.996", "O 0.864 -0.741 0.053", "Si -0.161 -1.990 -0.971", "O -1.562 -1.165 -0.557", "O 0.699 -1.511 -2.314", "O 0.405 -3.153 0.082", "F -1.034 -3.092 -1.909", "O -1.721 1.154 -2.098", "O 0.758 3.073 1.189", "O 0.664 1.473 -0.925", "H 2.406 0.679 2.816", "H -1.184 -0.484 2.806", "H -1.482 -0.667 0.281", "H 1.416 -0.882 -2.156", "H 0.032 -4.035 -0.067", "H -0.106 3.251 1.592", "H -2.433 1.743 -1.803", "H -1.866 0.308 -1.615", "H 1.119 2.294 1.679", "H 0.629 2.156 -0.193", "H 0.775 0.385 -0.398", "H -0.227 1.487 -1.381"], "the products' complex": ["O 1.446 -1.077 -0.377", "As 1.966 0.453 -1.213", "O 2.533 1.391 0.247", "O 0.394 1.352 -1.185", "Si -1.609 -0.032 1.396", "O -0.197 -0.657 1.913", "O -2.356 -1.102 0.438", "O -1.410 1.456 0.778", "F -2.614 0.179 2.635", "O 1.543 1.103 2.781", "O -0.844 -2.011 -1.602", "O -1.176 0.275 -3.107", "H 0.960 -0.926 0.468", "H 3.505 1.386 0.269", "H 0.452 -0.025 2.351", "H -1.852 -1.495 -0.323", "H -0.710 1.515 0.071", "H -0.179 1.032 -1.938", "H 1.963 1.234 1.895", "H 2.248 0.760 3.352", "H 0.063 -1.824 -1.257", "H -0.857 -2.947 -1.853", "H -1.172 -0.616 -2.687", "H -2.095 0.578 -3.050"]}, "run_times": ["search by a learned potential (OrbMol-v2) plus a model of solvation (24 atoms): 884 s on 32 vCPUs (Intel Xeon).", "convergence of saddles, with the descents to their ends, by B3LYP-D4 in C-PCM water, in PySCF, 6 runs (24 atoms): 365 to 750 s each on 8 vCPUs (AMD EPYC, Intel Xeon).", "relaxation of the lowest candidates by B3LYP-D4 in C-PCM water, in PySCF, 3 runs (24 atoms): 324 to 467 s each on 8 vCPUs (AMD EPYC).", "vibrations by B3LYP-D4 in C-PCM water, in PySCF, 6 runs (13 to 24 atoms): 223 to 1,031 s each on 16 vCPUs (AMD EPYC, Intel Xeon).", "search by a learned potential (OrbMol-v2) plus a model of solvation, 2 runs (11 to 13 atoms): 99 to 238 s each on 16 vCPUs (AMD EPYC, Intel Xeon).", "relaxation of the lowest candidates by B3LYP-D4 in C-PCM water, in PySCF, 5 runs (2 to 13 atoms): 12 to 350 s each on 4 vCPUs (AMD EPYC).", "vibrations by B3LYP-D4 in C-PCM water, in PySCF, 4 runs (2 to 11 atoms): 7 to 113 s each on 4 vCPUs (AMD EPYC).", "search by a learned potential (OrbMol-v2) plus a model of solvation, 3 runs (2 to 8 atoms): 11 to 149 s each on 4 vCPUs (AMD EPYC).", "def2-TZVPD single points in PySCF, in four functionals in SMD water, and in ωB97M-V also in C-PCM and a vacuum, 10 runs (2 to 24 atoms): 11 to 1,328 s each on 4 vCPUs (AMD EPYC, Intel Xeon)."]}